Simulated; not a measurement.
{"formula": "AgBiS2", "space_group": "R-3m", "property": "point defect", "of": {"defect": "Pb on Bi's site"}, "method": {"name": "r²SCAN supercell at one k-point, searched from several starting structures in PBEsol, corrected for its size, and set against HSE06's band edges", "program": "VASP 6.6.1, with our DFT code for the band edges and the permittivity, and pydefect 0.10.1 for the correction", "known_error": "Twenty-four acceptors' levels were 0.26 eV from measured ones on average, and mostly too deep; formation energies were 0.5 eV off for Schottky and Frenkel pairs, nearly all in halides, and a like calculation of neutral oxygen vacancies was 0.8 eV off."}, "notes": ["Charges from +1 to −1 were calculated, in a supercell of 48 atoms whose images lie 10.5 Å apart. There, at one mean-value k-point, away from Γ, VASP relaxed ten defect structures with PBEsol, and then, with r²SCAN, the best at each charge that the defect held. A relaxation stops, often at its first step in the second functional, once it is predicted to gain under 4 meV more in the first or 8 meV in the second, and that gain is counted. One that runs out of steps may have up to 50 meV left. The size correction (after Kumagai and Oba) uses a static permittivity of 34 to 116 by axis.", "Spin–orbit coupling is left out, and could move a level in the 6p shell of Pb by half an eV or more, though hardly one in its 6s shell.", "Only the nearest neighbours are listed, so longer bonds may be left out.", "The remaining notes are on the crystal's structure and ground state.", "A measured crystal that otherwise matches it is reported with a distortion to a lower symmetry, which the calculated one lacks.", "A real form can lie above another if it is made at high pressure or temperature. DFT can also misrank two forms, as r²SCAN puts rutile above anatase, and hcp Co above bcc.", "r²SCAN puts Cu's and Ag's filled d levels too high, so such a compound's gap is typically 0.6 to 1.1 eV too narrow, and can close.", "With spin–orbit coupling a gap in r²SCAN is usually too narrow, so it needn't be nearer the real one than the gap without."], "caution": "Some of these results are doubtful; see the notes after them.", "structure": {"cell": {"a": 4.027, "c": 19.014}, "sites": [["Ag", "3a", 0, 0, 0], ["Bi", "3b", 0, 0, 0.5], ["S", "6c", 0, 0, 0.2524]], "relaxed_in": "r²SCAN", "starting_structure": "a measured one from the Crystallography Open Database"}, "values": {"host_band_gap_eV": 1.11, "stable_charges": [0, -1], "transition_levels": [{"charges": "0/-1", "above_valence_band_eV": 0.0, "below_conduction_band_eV": 1.11, "kind": "shallow acceptor"}], "formation_energy_with_fermi_level_at_valence_band_top_eV": {"0": 0.5, "-1": 0.5}, "formation_energy_with_fermi_level_in_mid_gap_eV": -0.05, "growth_for_these_energies": {"favours_the_defect": "most", "chemical_potentials_from_elements_at_0_K_eV": {"Pb": -1.3, "Bi": -1.03}, "in_equilibrium_with": ["the phases into which the crystal would decompose, in its place", "solid AgBi₃S₅ from the Materials Project", "solid AgS₂ (structure by analogy)", "solid PbS from the Materials Project"]}}, "ground_state": {"method": "r²SCAN", "program": "our DFT code", "energy_above_hull_meV_per_atom": 10, "magnetic_order": "none"}, "notes_on_the_results": {"notes": ["Aligned by the mean electrostatic potential, HSE06's valence-band top lies 0.33 eV below r²SCAN's, and its conduction-band bottom level with r²SCAN's, whose gap is 0.77 eV with the supercell's settings. These values leave out spin–orbit coupling, which narrows the ground state's gap by 0.42 eV. Unless it is said below, a deep level stays put while those edges move, so its depth changes by that edge's shift.", "The level (0/−1) is shallow: no deeper state of its hole was found by a search that began in PBEsol, and a hydrogen-like model with a calculated band mass of 0.31 free-electron masses binds it by under 0.01 eV.", "At a charge of −1, it has 6 S at 2.94 Å, where Bi had 6 S at 2.84 Å.", "These energies put the crystal 8 meV per atom above its competing phases of other formulas, which is within the functional's error, so it is taken as level with them, which narrows the chemical potentials' range or fixes them.", "With the Fermi level at the valence-band top, the formation energy is 1.40 eV at a charge of +1. By these runs that charge is never stable, and in a larger cell the defect may not keep it.", "With the Fermi level less than 0.61 eV below the conduction-band bottom its energy is below zero, so it would form until it had pushed the Fermi level back.", "The remaining notes are on the crystal's structure and ground state.", "The crystal's relaxation began in space group P-3m1 with 12 atoms in the primitive cell, and ended within 0.03 Å of the higher symmetry of space group R-3m.", "The crystal lies 10 meV per atom above another structure of this formula, one from our own calculations in space group P3_121."]}, "run_times": {"this_property": ["Our DFT code, r²SCAN single point (4 atoms, 108 k-points): 5 s on 4 vCPUs (AMD EPYC).", "Our DFT code, HSE06 single point with band energies (4 atoms, 196 k-points, bands at 6 k-points): 70 s on 16 vCPUs (AMD EPYC).", "Our DFT code, HSE06 single point (4 atoms, 196 k-points): 15 s on 16 vCPUs (AMD EPYC).", "Our DFT code, r²SCAN single point with band energies (4 atoms, 196 k-points, bands at 4 k-points): 6 s on 4 vCPUs (AMD EPYC).", "Our DFT code, r²SCAN DFPT Γ-point phonons, permittivity and Born charges with their ground state (4 atoms, 196 k-points, 784-point k-mesh for the density and further k-points of its own for the field's response): 71 s on 4 vCPUs (AMD EPYC).", "Our DFT code, r²SCAN DFPT Γ-point phonons with their ground state (4 atoms, 864 k-points): 16 s on 16 vCPUs (AMD EPYC).", "pydefect, finite-size charge corrections, 9 runs: 2 s each on 4 vCPUs, summing to 18 s.", "Its runs, timed or not, include those on the perfect crystal, and any on an element, but not those behind its hull of competing phases."]}}